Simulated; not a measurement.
{"formula": "TmNiBi", "space_group": "F-43m", "property": "Bader charges", "method": {"name": "r²SCAN, with Bader's analysis of the density", "program": "our DFT code", "known_error": "In our tests on ten compounds of lanthanides with 4f in the core, our DFT code's charge on the lanthanide was 0.03 to 0.08 e higher than VASP's, and no other element's differed by more."}, "notes": ["A Bader charge is not an oxidation state: in a salt it's usually smaller, and in an alloy it also counts how the atoms share the space.", "Our own script averages the atoms' charges, and gives any maximum of the density on a bond between two like atoms of a non-metal or metalloid to those atoms.", "The values leave out spin–orbit coupling.", "The remaining notes are on the crystal's structure and ground state.", "Tm is calculated as trivalent, with its 4f electrons held in the core, so their moment and levels are left out. Its PAW file is pslibrary's, regenerated with an added f projector that was set by agreement with VASP.", "Tm's empty 4f level may really lie below the conduction band, and narrow the gap.", "Without spin–orbit coupling, the gap in r²SCAN of a compound of Pb, Bi or Po can be far wider than the real one, as it is in PbTe and Bi₂Te₃.", "The ground state's values with spin–orbit coupling are our DFT code's without it, plus the changes that VASP finds in r²SCAN, since our DFT code can't add it with our PAW files that hold 4f electrons in the core."], "caution": "The crystal's structure or ground state is in some doubt; see the notes after the results.", "structure": {"cell": {"a": 6.37}, "sites": [["Tm", "4a", 0, 0, 0], ["Ni", "4c", 0.25, 0.25, 0.25], ["Bi", "4b", 0.5, 0.5, 0.5]], "relaxed_in": "r²SCAN", "starting_structure": "a calculated one from the Materials Project"}, "values": {"mean_charges_e": {"Tm": 1.54, "Ni": -0.81, "Bi": -0.73}, "mean_basin_volumes_Å3": {"Tm": 16.1, "Ni": 17.4, "Bi": 31.1}}, "ground_state": {"method": "r²SCAN", "program": "our DFT code", "energy_above_hull_meV_per_atom": 0, "magnetic_order_without_4f_moments": "none"}, "notes_on_the_results": {"notes": ["The remaining notes are on the crystal's structure and ground state.", "The ground state's band edges weren't searched for again with spin–orbit coupling, so its gap with that may be too wide."]}, "run_times": {"this_property": ["Our DFT code, r²SCAN single point with Bader charges (3 atoms, 8×8×8 k-mesh): 6 s on 4 vCPUs (AMD EPYC)."]}}